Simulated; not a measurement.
{"material": "amorphous Si₈₈Zr₁₂ oxynitride with 72% N", "family": "silicate glasses and oxynitrides", "design": {"base": "Si", "second": "Zr", "second_percent": 12, "third": null, "third_percent": 0, "fourth": null, "fourth_percent": 0, "nitrogen": 72}, "nominal_atomic_percent": {"N": 42.86, "O": 16.67, "Si": 35.62, "Zr": 4.86}, "method": "One cell of this glass, which learned potentials quenched from the melt and DFT then relaxed. One cell's values scatter about the glass's. Springs kept the hot anions from pairing. So fast a quench leaves more disorder than a real glass has, and the composition may really crystallise or unmix. VASP then calculated the cells in r²SCAN+rVV10 at one k-point, without spin. A cell counts as relaxed if no force is over 0.15 eV/Å. A learned potential proposes how the ions follow a strain or a field, and directions in which it slides are pinned. That can leave one cell's modulus a fifth too high. The moduli are Voigt's averages, an upper bound. Neighbours are counted within 1.32 times the cation's usual distance to its three nearest anions, and their means are over the cations. The mean bond length averages each kind of bond's median. The formation energy is from the elements' crystals and molecules, whose runs had their own cutoff and k-meshes, with no correction. The electrons' responses are plain r²SCAN's. The spectrum is of independent electrons on a finer mesh, with the empty bands raised by HSE06's shift. Tauc's line is fitted where α is 30,000 to 200,000 per cm, and no gap is given where it ends well below the cells' lowest transitions. The index is at 633 nm, from ε∞ in a finite field, with that spectrum's dispersion.", "check_against_measurements": {"summary": "Against measurements on dense films and bulk glasses of oxides and oxynitrides, this method's mean error, and its root-mean-square error in a change, were: density 1% low and 5% (45 cases); Young's modulus 18% low and 21% (29 cases); index 1% high and 3% (34 cases); dielectric constant κ 3% low and 37% (76 cases); Tauc gap 13% low and 23% (31 cases, and 1 with no value). Over amorphous materials of all sorts, they were 1% high and 2% for 50 bond lengths, and 1% high and 13% for 53 coordination numbers. No formation energy or thermal conductivity was compared.", "properties": {"density": {"bar": "met", "least_change_taken_as_resolved": "12%"}, "Young's modulus": {"bar": "missed, with an error in a change of 21% (23% among films), against a bar of 11% and 64% for predicting no change", "least_change_taken_as_resolved": "26%"}, "refractive index": {"bar": "missed, with an error in a change of 4.1% among films, against a bar of 3.5% and 19% for predicting no change", "least_change_taken_as_resolved": "7%"}, "dielectric constant κ": {"bar": "missed, with an error in a change of 37% (45% among films), against a bar of 15% and 90% for predicting no change", "least_change_taken_as_resolved": "45%"}, "Tauc gap": {"bar": "missed, with an error in a change of 23%, against a bar of 9% and 39% for predicting no change", "least_change_taken_as_resolved": "26%"}, "mean bond length": {"bar": "missed, with an error in a change of 2.7% among films, against a bar of 2% and 22% for predicting no change", "least_change_taken_as_resolved": "4%"}, "mean coordination number": {"bar": "missed, with an error in a change of 13% (15% among films), against a bar of 10% and 69% for predicting no change", "least_change_taken_as_resolved": "17%"}}}, "atoms_in_the_cell": {"N": 42, "O": 17, "Si": 35, "Zr": 5}, "density_g_per_cm3": 3.258, "youngs_modulus_gpa": 178.068, "mean_coordination": 4.15, "mean_bond_length_angstrom": 1.776, "formation_energy_ev_per_atom": -1.589, "static_dielectric_constant": 9.119, "refractive_index": 2.007, "tauc_gap_ev": 3.894, "bulk_modulus_gpa": 134.314, "shear_modulus_gpa": 69.61, "electronic_dielectric_constant": 3.894, "hse06_gap_between_levels_at_gamma_ev": 3.484, "failures": [], "structure_from_the_learned_potential": {"cubic_cell_side_angstrom": 10.559, "positions_angstrom": {"N": [[7.362, 2.59, 7.739], [7.86, 5.388, 7.945], [9.403, 6.205, 10.171], [9.449, 1.726, 3.459], [9.034, 4.017, 6.008], [4.92, 1.003, 6.355], [9.387, 6.566, 5.053], [0.066, 6.104, 7.501], [3.049, 9.674, 7.758], [2.589, 9.196, 2.25], [0.502, 3.202, 1.133], [0.897, 4.346, 5.402], [1.642, 1.84, 5.954], [2.679, 6.864, 7.987], [9.767, 3.239, 9.093], [9.054, 6.64, 2.285], [0.287, 8.475, 3.625], [3.686, 1.505, 8.689], [5.854, 10.154, 8.792], [5.186, 9.195, 1.418], [4.296, 0.632, 3.262], [9.366, 8.68, 0.934], [4.68, 5.254, 3.819], [4.133, 6.792, 1.452], [2.799, 3.171, 10.275], [0.73, 8.202, 9.202], [1.431, 5.43, 9.985], [6.677, 1.575, 4.498], [0.988, 1.019, 9.692], [3.488, 0.658, 0.708], [6.943, 0.364, 2.071], [6.178, 3.721, 5.941], [6.889, 7.249, 0.117], [8.477, 0.628, 9.167], [8.664, 8.638, 8.509], [5.959, 4.999, 1.444], [5.808, 9.548, 4.464], [7.405, 0.097, 6.579], [7.504, 4.086, 10.08], [2.58, 4.231, 7.687], [5.084, 6.279, 9.252], [0.085, 8.787, 6.452]], "O": [[9.783, 1.405, 6.931], [7.532, 4.83, 3.742], [5.056, 3.766, 8.512], [0.931, 7.194, 1.3], [2.486, 4.775, 2.048], [2.577, 6.938, 3.702], [1.466, 1.103, 2.608], [3.223, 8.519, 10.195], [2.39, 9.462, 4.9], [6.683, 8.08, 6.654], [9.753, 1.199, 0.854], [6.78, 7.014, 3.442], [5.929, 2.429, 10.555], [3.608, 3.528, 5.372], [7.534, 2.89, 2.117], [4.718, 5.81, 6.49], [8.437, 8.956, 4.722]], "Si": [[7.548, 10.113, 8.177], [6.44, 3.181, 9.123], [5.15, 0.613, 4.693], [3.698, 8.433, 1.197], [1.838, 4.209, 0.663], [10.547, 2.295, 10.323], [4.448, 0.201, 7.836], [6.782, 3.619, 0.963], [9.87, 8.252, 5.029], [8.424, 7.197, 0.734], [0.035, 1.814, 2.193], [4.109, 5.985, 7.952], [8.833, 4.802, 9.307], [0.47, 6.779, 10.361], [10.165, 5.307, 5.978], [10.252, 7.861, 2.172], [2.169, 3.457, 6.063], [7.073, 9.273, 5.582], [3.534, 3.202, 8.75], [3.431, 5.898, 2.77], [7.557, 4.201, 6.74], [5.468, 6.335, 0.397], [4.835, 4.561, 5.387], [2.019, 8.477, 3.672], [1.566, 5.56, 8.261], [8.286, 6.296, 3.74], [2.93, 0.354, 2.295], [2.619, 1.408, 10.066], [6.166, 5.51, 3.087], [6.561, 1.765, 6.217], [2.51, 8.391, 8.761], [8.955, 1.946, 8.194], [7.678, 1.561, 3.085], [5.751, 9.949, 2.8], [10.18, 7.889, 7.824]], "Zr": [[5.571, 0.297, 0.265], [6.958, 7.182, 8.454], [9.945, 9.977, 10.041], [1.602, 10.411, 6.41], [10.248, 2.493, 5.284]]}}, "structure_relaxed_by_dft": {"cubic_cell_side_angstrom": 10.543, "positions_angstrom": {"N": [[7.362, 2.576, 7.724], [7.83, 5.377, 7.937], [9.404, 6.191, 10.172], [9.437, 1.724, 3.461], [9.043, 4.009, 6.02], [4.915, 0.997, 6.351], [9.364, 6.567, 5.057], [0.034, 6.099, 7.509], [3.031, 9.663, 7.751], [2.585, 9.192, 2.248], [0.492, 3.208, 1.139], [0.921, 4.373, 5.416], [1.646, 1.86, 5.967], [2.662, 6.864, 7.95], [9.769, 3.23, 9.067], [9.028, 6.646, 2.286], [0.294, 8.468, 3.63], [3.679, 1.495, 8.681], [5.84, 10.121, 8.769], [5.188, 9.178, 1.397], [4.275, 0.635, 3.266], [9.353, 8.667, 0.916], [4.676, 5.242, 3.796], [4.12, 6.779, 1.444], [2.768, 3.159, 10.252], [0.725, 8.194, 9.192], [1.437, 5.434, 9.979], [6.664, 1.575, 4.494], [0.98, 0.999, 9.679], [3.489, 0.648, 0.707], [6.943, 0.355, 2.065], [6.18, 3.705, 5.935], [6.866, 7.219, 0.072], [8.449, 0.62, 9.152], [8.633, 8.616, 8.502], [5.961, 4.995, 1.431], [5.786, 9.538, 4.454], [7.391, 0.091, 6.563], [7.525, 4.055, 10.075], [2.658, 4.293, 7.691], [5.035, 6.227, 9.209], [0.071, 8.778, 6.456]], "O": [[9.784, 1.384, 6.918], [7.511, 4.839, 3.755], [5.072, 3.723, 8.516], [0.933, 7.203, 1.314], [2.484, 4.762, 2.052], [2.585, 6.938, 3.715], [1.467, 1.121, 2.615], [3.216, 8.499, 10.171], [2.38, 9.458, 4.915], [6.697, 8.047, 6.603], [9.746, 1.188, 0.858], [6.758, 7.028, 3.428], [5.931, 2.416, 0.014], [3.624, 3.527, 5.355], [7.54, 2.893, 2.127], [4.735, 5.802, 6.466], [8.43, 8.961, 4.687]], "Si": [[7.534, 10.073, 8.158], [6.463, 3.162, 9.115], [5.128, 0.615, 4.686], [3.69, 8.421, 1.189], [1.828, 4.215, 0.665], [10.541, 2.301, 10.309], [4.435, 0.189, 7.823], [6.786, 3.613, 0.966], [9.854, 8.25, 5.026], [8.397, 7.184, 0.719], [0.034, 1.827, 2.195], [4.036, 5.901, 7.901], [8.831, 4.808, 9.289], [0.472, 6.785, 10.361], [10.153, 5.313, 5.978], [10.227, 7.863, 2.179], [2.19, 3.469, 6.045], [7.061, 9.263, 5.548], [3.546, 3.188, 8.753], [3.426, 5.895, 2.769], [7.555, 4.19, 6.732], [5.441, 6.312, 0.366], [4.855, 4.558, 5.36], [2.023, 8.477, 3.675], [1.544, 5.577, 8.255], [8.267, 6.308, 3.74], [2.926, 0.364, 2.294], [2.612, 1.393, 10.055], [6.153, 5.518, 3.067], [6.557, 1.75, 6.215], [2.499, 8.371, 8.741], [8.951, 1.932, 8.184], [7.666, 1.554, 3.083], [5.75, 9.914, 2.787], [10.132, 7.882, 7.829]], "Zr": [[5.566, 0.299, 0.25], [6.859, 7.143, 8.402], [9.926, 9.977, 10.036], [1.581, 10.393, 6.435], [10.244, 2.493, 5.292]]}}, "run_times": ["melt and quench on the learned potential PET-MAD-S 1.6 (with VASP's single points, to correct its pressure), 6 runs (99 to 101 atoms): 5,635 to 5,895 s each on 4 vCPUs (AMD EPYC).", "r²SCAN+rVV10 relaxation in VASP, 6 runs (99 to 101 atoms): 230 to 672 s each on 16 vCPUs (AMD EPYC, Intel Xeon).", "r²SCAN response to a field in VASP, 4 runs (99 to 101 atoms): 938 to 2,316 s each on 16 vCPUs (AMD EPYC, Intel Xeon).", "r²SCAN+rVV10 force constants in VASP, 4 runs (99 to 101 atoms): 385 to 615 s each on 16 vCPUs (AMD EPYC, Intel Xeon).", "r²SCAN+rVV10 elastic constants in VASP, 6 runs (99 to 101 atoms): 625 to 1,372 s each on 16 vCPUs (AMD EPYC, Intel Xeon).", "HSE06 levels in VASP, 4 runs (99 to 101 atoms): 150 to 172 s each on 16 vCPUs (AMD EPYC).", "r²SCAN optical spectrum in VASP, 4 runs (99 to 101 atoms): 312 to 1,269 s each on 16 vCPUs (AMD EPYC, Intel Xeon)."]}